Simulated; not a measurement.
{"formula": "Sr3Ir2Sb4", "space_group": "C2/m", "property": "Mössbauer parameters", "of": {"nucleus": "193Ir"}, "method": {"name": "r²SCAN+rVV10", "program": "dft", "known_error": "These runs use's own PAW data, which differ from the ground state's."}, "notes": ["Spin–orbit coupling is left out, which can move the gradients at and beside Ir and Sb. In our tests it moved some heavy elements' by next to nothing, and Bi's in Bi₂Se₃ by over half.", "Where the asymmetry is near 1, the signs and Vzz's axis say little."], "structure": {"cell": {"a": 12.063, "b": 4.626, "c": 9.133, "beta": 108.08}, "sites": [["Sr", "2a", 0, 0, 0], ["Sr", "4i", 0.3813, 0, 0.3037], ["Ir", "4i", 0.299, 0, 0.6142], ["Sb", "4i", 0.1006, 0, 0.3907], ["Sb", "4i", 0.2943, 0, 0.904]], "relaxed_in": "r²SCAN+rVV10", "starting_structure": "a calculated one from the Alexandria database"}, "values": {"sites": {"Ir": {"isomer_shift_mm_per_s": -0.85, "quadrupole_splitting_mm_per_s": -0.88, "Vzz_1e21_V_per_m2": -5.17, "asymmetry": 0.84, "Vzz_axis": "along b"}}}, "ground_state": {"method": "r²SCAN+rVV10", "program": "dft", "energy_above_hull_meV_per_atom": 118, "magnetic_order": "none"}, "notes_on_the_results": {"notes": ["The parameters are for atoms at rest. Velocities are for the γ ray of 73 keV. The splitting has the sign of eQVzz, for the ground level's tabulated quadrupole moment Q of +751 mb (Stone, IAEA, INDC(NDS)-0833, 2021).", "By Löwdin's projections in the DFT code, Ir's d orbitals hold 8.23 electrons, and dxy + dx²−y² − (dxz + dyz)/2 − dz² is +0.09, with z along the axis of Vzz. These counts move charge from anions to cations, so they compare only between sites with like neighbours, and to about 0.03 electron. A positive imbalance makes Vzz more positive, but uneven p orbitals, which aren't counted, often outweigh it.", "The isomer shift is against Ir metal, from the density at the nucleus by a straight line that is fitted to the measured shifts of 7 sites. So few sites make the known error itself unsure, and five of them are complex ions, which we calculated in salts of our own choice."]}, "run_times": {"this_property": ["r²SCAN+rVV10 single point with electric field gradients (9 atoms, 1,728 k-points): 56 s on 16 vCPUs (Intel Xeon).", "r²SCAN+rVV10 single point with electric field gradients on a coarser k-mesh as a check (9 atoms, 810 k-points): 2.9 min on 4 vCPUs (Intel Xeon).", "r²SCAN+rVV10 single point (9 atoms, 450 k-points): 14 s on 16 vCPUs (AMD EPYC).", "Together these used 30 vCPU-minutes."]}}